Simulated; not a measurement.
{"formula": "Ba3PbFe2O9", "space_group": "P-3m1", "property": "magnetic ground state among collinear orders", "method": {"name": "r²SCAN+U (U = 2.5 eV on Fe)", "program": "dft", "known_error": "On oxides and halides with a U in our tests, it told rightly whether a magnet has a net moment or is an antiferromagnet in 158 of 184, missed measured ordered moments by 0.3 μB on average, and gave an order to 10 of 11 that really have none. Its competing phases and elements may have used any of our builds. Put on one zero, their energies agreed within 0.13 meV per atom in nine of ten, but about one magnetic run in fifty ended in another state."}, "notes": ["The moments are spins alone, and a site's is that within a sphere whose radius is about 0.4 of its atom's shortest bond.", "The values with spin–orbit coupling rest on a further run, with no atom moved and the spins started along c. All the others leave it out.", "The polarisation is averaged over about 0.1 eV."], "caution": "Some of these results are doubtful; see the notes after them.", "values": {"magnetic_order": "ferromagnetic", "kind_of_order_is_decided_in_this_method": false, "net_moment_μB_per_formula_unit": 8.0, "magnetisation_T": 0.46, "site_moments_μB": {"Fe": 3.57}, "spin_polarisation_at_fermi_level_percent": 95, "whole_band_gap_of_the_insulating_spin_eV": 1.13, "with_spin_orbit": {"sizes_of_spin_moments_μB": {"Fe": 3.57}, "net_spin_moment_μB_per_formula_unit": 8.0}, "without_it_on_the_same_k_points": {"sizes_of_spin_moments_μB": {"Fe": 3.57}, "net_spin_moment_μB_per_formula_unit": 8.0}, "list_of_orders": [{"order": "parallel spins", "energy_meV_per_magnetic_atom": 0}, {"order": "spins opposed in none of the Fe–Fe pairs at 4.01 Å and all at 5.84 Å", "energy_meV_per_magnetic_atom": 22}, {"order": "spins opposed in 1/6 of the Fe–Fe pairs at 4.01 Å and 1/3 at 5.84 Å", "energy_meV_per_magnetic_atom": 31}, {"order": "spins opposed in 1/3 of the Fe–Fe pairs at 4.01 Å and 1/3 at 5.84 Å", "energy_meV_per_magnetic_atom": 73}, {"order": "spins opposed in all of the Fe–Fe pairs at 4.01 Å and all at 5.84 Å", "energy_meV_per_magnetic_atom": 212}]}, "structure": {"cell": {"a": 5.747, "c": 7.048}, "sites": [["Ba", "1a", 0, 0, 0], ["Ba", "2d", "1/3", "2/3", 0.3266], ["Pb", "1b", 0, 0, 0.5], ["Fe", "2d", "1/3", "2/3", 0.8408], ["O", "3e", 0.5, 0, 0], ["O", "6i", 0.1746, 0.8254, 0.6794]], "relaxed_in": "r²SCAN+U (U = 2.5 eV on Fe)", "starting_structure": "a calculated one from the Alexandria database"}, "ground_state": {"method": "r²SCAN+U", "program": "dft", "energy_above_hull_meV_per_atom": 48}, "notes_on_the_results": {"notes": ["By their coarse meshes of k-points, the list's energies can be several meV off.", "The magnetic order is undecided, since the lowest states are too close to rank with confidence. One of them has opposed spins and no net moment, and the values are for another. The pairs that O bridges at over 140° are Fe–O–Fe at 4.01 Å (180°).", "This is the lowest state found from ten collinear starts. The list's distances and energies, per Fe, are from rougher runs with fewer k-points, on the structure relaxed from parallel spins. With the two compared states relaxed and with the full k-points, the best other state lies 3.5 meV per Fe higher. The list leaves out further states, from +96 up.", "The Fe ions lie on a symmetry axis and, by a rough count from the net moment, may have their d level partly filled, and no run started from a Jahn–Teller distortion that alternates from ion to ion. So r²SCAN+U could have missed a gap that needs such a distortion, or an order of the orbitals or charges.", "The electrons with a U may settle in several states, and this is the lowest that a search found in this cell.", "It is a half-metal, with its gap in the minority spin.", "The crystal comes out as a metal with its U, which suits insulators: a U favours moments, and an order of charges or orbitals that would open a gap can be missed."]}}